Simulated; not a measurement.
{"formula": "YScO2Se", "space_group": "P2_1/m", "property": "doping limits", "method": {"name": "r²SCAN supercells of the charged native defects, at one k-point, corrected for their size, and set against HSE06's band edges", "program": "VASP 6.6.1, with our DFT code for the band edges and the permittivity, and pydefect 0.10.1 for the correction", "known_error": "Where two crystals' limits differed by 0.75 eV or more, the one with the lower value had reached the higher measured carrier density in 26 of 26 p-type pairs, mostly against three oxides, and 36 of 47 n-type ones, and in wide gaps the limits can be too hopeful by 0.7 eV or more."}, "notes": ["A limit is the Fermi level at which the first of these native defects costs nothing, and says nothing of whether a dopant dissolves or is shallow.", "The remaining notes are on the crystal's structure and ground state.", "The gap in r²SCAN is typically 20 to 30% too narrow, by our tests."], "caution": "Some of these results are doubtful; see the notes after them.", "structure": {"cell": {"a": 6.378, "b": 3.935, "c": 7.322, "beta": 110.66}, "sites": [["Y", "2e", 0.1879, 0.25, 0.4343], ["Sc", "2e", 0.1562, 0.25, 0.9269], ["O", "2e", 0.9691, 0.25, 0.1038], ["O", "2e", 0.9861, 0.25, 0.6333], ["Se", "2e", 0.5328, 0.25, 0.2551]], "relaxed_in": "r²SCAN", "starting_structure": "a calculated one from the Alexandria database"}, "values": {"host_band_gap_eV": 3.25, "p_type_limit_above_valence_band_eV": 0.32, "n_type_limit_below_conduction_band_eV": -0.26, "growth_for_these_limits": "the best for each doping"}, "ground_state": {"method": "r²SCAN", "program": "our DFT code", "energy_above_hull_meV_per_atom": 5, "magnetic_order": "none"}, "notes_on_the_results": {"notes": ["The limits are from vacancies of Y, Sc, O and Se; interstitial Y, Sc, O and Se; the antisites O on Y, O on Sc, Se on Y, Se on Sc, Y on O, Y on Se, Sc on O and Sc on Se. Net charges are in brackets, with any spin. With its electrons paired, each is taken at its usual charges, or, if it has none, at growing charges of both signs, up to one that is too great for it, and beyond 4 only as far as its ions' full charges lead. Unpaired electrons are tried where one of those states has a level for them. A listed state needn't be the defect's stable one anywhere in the gap, and at a high charge may include carriers that the host traps beside it. The supercell has 60 atoms, and its images lie 10.1 Å apart. There, at one mean-value k-point, away from Γ, VASP relaxed 157 defect structures with PBEsol, and then, with r²SCAN, each defect's best at each charge that it held. A relaxation stops, often at its first step in the second functional, once it is predicted to gain under 4 meV more in the first or 8 meV in the second, and that gain is counted. One that runs out of steps may have up to 50 meV left. The size correction (after Kumagai and Oba) uses a static permittivity of 11 to 21 by axis.", "Aligned by the mean electrostatic potential, HSE06's valence-band top lies 0.29 eV below r²SCAN's, and its conduction-band bottom 0.25 eV above r²SCAN's, whose gap is 2.70 eV with the supercell's settings. The chemical potentials are bounded by the crystal's competing phases, calculated in our DFT code with r²SCAN at 0 K, and by O₂ at 1000 K and 1 bar, with free energies from CODATA and the NIST-JANAF tables. Any lower form of its own formula is ignored. These energies put the crystal 5 meV per atom above its competing phases of other formulas, which is within the functional's error, so it is taken as level with them, which narrows the chemical potentials' range or fixes them.", "p-type limit: 0.32 eV, counted from the valence-band top into the gap. With the Fermi level there, the O vacancy (2+) costs nothing. This is with chemical potentials, counted from the elements at 0 K, of −5.50 eV for Y, −5.06 eV for Sc, −3.06 eV for O and 0.00 eV for Se, in equilibrium with elemental Se, solid Sc₂O₃ from the Materials Project, solid Y₂Se₃ from the Materials Project and solid Y₂O₂Se from the Materials Project.", "In that growth, with the Fermi level at the valence-band top, the formation energies, in the order in which the donors would pin it, are −0.63 eV for the O vacancy (2+), 1.21 eV for Sc on O (5+), 0.89 eV for the Se vacancy (2+), 2.32 eV for Y on O (5+), 1.65 eV for interstitial Sc (3+), 2.37 eV for Sc on O (4+, spin 1/2), 4.17 eV for Sc on Se (5+), 3.53 eV for Y on O (4+, spin 1/2), 2.94 eV for interstitial Y (3+), 4.03 eV for Sc on Se (4+, spin 1/2), 5.12 eV for Y on Se (5+), 1.24 eV for the O vacancy (+, spin 1/2), 4.22 eV for Sc on O (3+, spin 1), 5.65 eV for Y on Se (4+, spin 1/2), 3.28 eV for interstitial Sc (2+, spin 1/2), 5.30 eV for Y on O (3+, spin 1), 6.28 eV for Sc on Se (3+), 4.61 eV for interstitial Y (2+, spin 1/2), 6.93 eV for Y on Se (3+, spin 1), 2.49 eV for the Se vacancy (+, spin 1/2), 2.68 eV for Se on Sc (+), 6.16 eV for Sc on O (2+, spin 3/2), 9.34 eV for O on Sc (3+), 3.33 eV for Se on Y (+), 7.24 eV for Y on O (2+, spin 3/2), 7.72 eV for Sc on Se (2+, spin 1/2), 8.45 eV for Y on Se (2+, spin 1/2), 9.24 eV for O on Sc (2+, spin 1/2), 8.34 eV for Sc on O (+, spin 1), 9.47 eV for Y on O (+, spin 1), 9.64 eV for Sc on Se (+, spin 1) and 10.67 eV for Y on Se (+, spin 1). Where a defect costs more at a greater charge, by these energies it never takes that charge with the Fermi level in the gap. For O on Sc (+) there is only a rough estimate from PBEsol, by which it would pin the Fermi level later. Around the O vacancy (2+), its 3 nearest Sc (at first 2.05 to 2.11 Å away) move about 0.3 Å outwards, and its nearest Y (at first 2.33 Å away) moves about 0.25 Å outwards.", "n-type limit: −0.26 eV, counted from the conduction-band bottom into the gap, and so inside the band. Only with the Fermi level there would the Y vacancy (3−) cost nothing. In a gap this wide, the error in that edge leaves it open whether n-type doping is hindered. This is with chemical potentials, counted from the elements at 0 K, of −1.74 eV for Y, −1.30 eV for Sc, −5.56 eV for O and −2.51 eV for Se, in equilibrium with solid Sc₂O₃ from the Materials Project, solid Y₂Se₃ from the Materials Project, solid Y₂O₂Se from the Materials Project and solid Y₃Se₄ (structure by analogy). The limit depends on how stable solid Y₃Se₄ really is, for which only a predicted structure was used.", "In that growth, with the Fermi level at the conduction-band bottom, the formation energies, in the order in which the acceptors would pin it, are 0.78 eV for the Y vacancy (3−), 0.75 eV for interstitial O (2−), 1.24 eV for the Sc vacancy (3−), 2.57 eV for Se on Y (5−), 2.74 eV for O on Y (5−), 1.26 eV for interstitial Se (2−), 3.18 eV for Se on Sc (5−), 3.55 eV for O on Sc (5−), 3.18 eV for Se on Y (4−, spin 1/2), 3.94 eV for Se on Sc (4−, spin 1/2), 3.38 eV for Se on Y (3−), 4.71 eV for O on Y (4−, spin 1/2), 4.92 eV for O on Sc (4−, spin 1/2), 5.64 eV for Se on Sc (3−), 5.78 eV for O on Y (3−), 6.45 eV for Sc on O (3−), 2.33 eV for interstitial Se (−, spin 1/2), 7.11 eV for Sc on Se (3−), 7.75 eV for Y on Se (3−), 2.69 eV for interstitial O (−, spin 1/2), 8.19 eV for O on Sc (3−), 6.04 eV for Se on Y (2−, spin 1/2), 6.81 eV for Se on Sc (2−, spin 1/2), 7.16 eV for Y on Se (2−, spin 1/2), 5.20 eV for Sc on O (−), 10.54 eV for O on Sc (2−, spin 1/2), 6.08 eV for Y on O (−), 6.47 eV for Sc on Se (−), 6.97 eV for Y on Se (−, spin 1), 7.78 eV for Se on Y (−), 8.80 eV for Se on Sc (−), 11.08 eV for O on Y (−) and 13.35 eV for O on Sc (−). Where a defect costs more at a greater charge, by these energies it never takes that charge with the Fermi level in the gap. Around the Y vacancy (3−), its 4 nearest O (at first 2.23 to 2.33 Å away) move by 0.1 to 0.3 Å outwards.", "HSE06 often falls short in a gap this wide. DD-RSH-CAM, a hybrid whose exact exchange follows the crystal's screening in r²SCAN, puts the band edges 3.8 eV apart, by our DFT code and without spin–orbit coupling. In oxides that is often 0.5 eV or more too wide. With its edges in place of HSE06's, the same defects would give a p-type limit of 0.58 eV and an n-type limit of 0.06 eV. In our tests on four oxides and nitrides, published n-type limits lay within about 0.2 eV of DD-RSH-CAM's, and three p-type ones between the two hybrids'.", "O on Y (+), Se on Y (3+), Se on Y (2+), Se on Sc (3+), Se on Sc (2+) and O on Y (2−) are left out, since each doesn't hold that charge here, and takes electrons from the valence band or from distant atoms. The Se vacancy (2−), the Se vacancy (−), Y on O (3−), Y on O (2−), Sc on O (2−) and Sc on Se (2−) are left out, since each doesn't hold that charge here, and gives electrons to the conduction band or to distant atoms. Whether a defect holds a charge was tested only in PBEsol or r²SCAN, so a state that is left out might be held with the Fermi level between r²SCAN's band edge and HSE06's. The n-type limit lies beyond r²SCAN's own band edge, so such a state could pin the Fermi level sooner. A hole or an electron in a wide orbital that is made of a band's own states is taken to move with that band's edge from r²SCAN to HSE06. The formation energies above include that change, which is 0.29 eV for Se on Y (2−, spin 1/2), 0.25 eV for Y on Se (−, spin 1), 0.50 eV for Y on Se (3−), 0.25 eV for Y on Se (2−, spin 1/2), 1.01 eV for Sc on O (3−) and 0.50 eV for Sc on Se (3−)."]}, "run_times": {"this_property": ["Our DFT code, r²SCAN single point (10 atoms, 54 k-points): 9 s on 4 vCPUs (AMD EPYC).", "Our DFT code, HSE06 single point with band energies (10 atoms, 54 k-points, bands at 3 k-points): 46 s on 16 vCPUs (AMD EPYC).", "Our DFT code, r²SCAN single point with band energies (10 atoms, 120 k-points, bands at 4 k-points): 12 s on 4 vCPUs (AMD EPYC).", "Our DFT code, r²SCAN DFPT Γ-point phonons, permittivity and Born charges with their ground state (10 atoms, 54 k-points, further k-points of its own for the field's response): 26 s on 16 vCPUs (AMD EPYC).", "pydefect, finite-size charge corrections, 232 runs: 1 to 4 s each on 4 vCPUs, summing to 8.5 min.", "Our DFT code, r²SCAN DFPT permittivity and Born charges with their ground state (10 atoms, 54 k-points, further k-points of its own for the field's response): 19 s on 16 vCPUs (AMD EPYC).", "Our DFT code, RPA@r²SCAN dielectric matrix at one q-point with its ground state (10 atoms, 4 k-points, 717 empty bands, 150 eV screening cutoff): 13 s on 16 vCPUs (AMD EPYC).", "Our DFT code, DD-RSH-CAM single point (10 atoms, 54 k-points): 57 s on 16 vCPUs (AMD EPYC).", "Our DFT code, DD-RSH-CAM's screened stand-in single point with band energies (10 atoms, 54 k-points, bands at 3 k-points): 69 s on 16 vCPUs (AMD EPYC).", "Its runs, timed or not, include those on the perfect crystal, and any on an element, but not those behind its hull of competing phases."]}}